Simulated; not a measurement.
{"formula": "Sr2PtSn2", "space_group": "C2/m", "property": "orbital make-up of the electronic states", "method": {"name": "r²SCAN, with Löwdin's projections of the states", "program": "our DFT code", "known_error": "In our tests on 61 crystals, our DFT code and VASP agreed within 0.05 eV on a centre and 1 point on a share nine times in ten, but another choice of orbitals often changes a share by 10 to 60% of itself, and typically moves a centre by 0.1 eV, or by 0.3 for an early metal's d and 0.7 for a metal's p."}, "notes": ["Our DFT code projects the states on free atoms' orbitals, made orthogonal by Löwdin's method, and our own script averages over energy, so counts and shares are approximate.", "A shell's centre is the mean energy of the middle 80% of its filled states, over all its element's atoms, and its marks are the means around their 10% and 90% points. Its count includes its share of the bonds, so a formally empty shell has one too.", "Energies are from the Fermi level, and states are counted down to −12 eV, or −17 for Sn 5s and Sn 5p. A shell may have gaps between its marks, so its centre is a mean and needn't be a level. Weight in a distant band can pull a mark far out, and the centre too.", "Densities of states are of both spins, and are converged to about 5%, except beside narrow peaks and in dips. Those at the Fermi level are averaged over about 0.1 eV, so beside a steep edge they take in its tail.", "The rest of the states lies in shells that aren't named, such as most elements' outer s, or in no orbital, as between the atoms. Most metals' empty p shells aren't projected on, so their neighbours' counts and shares take in part of that weight.", "The empty d shell of Sr is projected on for the shares, and not for the counts.", "The d shell of Sr is wide enough to take in part of the neighbours' states, so its weight at the Fermi level can be too high.", "These states are calculated without spin–orbit coupling, which would split Pt 5d and Sn 5p."], "structure": {"cell": {"a": 11.743, "b": 4.741, "c": 11.616, "beta": 117.38}, "sites": [["Sr", "4i", 0.0008, 0, 0.1684], ["Sr", "4i", 0.1886, 0, 0.6146], ["Pt", "4i", 0.2804, 0, 0.1581], ["Sn", "4i", 0.3325, 0, 0.9442], ["Sn", "4i", 0.4857, 0, 0.6205]], "relaxed_in": "r²SCAN", "starting_structure": "a calculated one from the Alexandria database"}, "values": {"filled_shells": {"Pt 5d": {"electrons_per_atom": 9.2, "centre_eV": -3.07, "lower_mark_eV": -4.1, "upper_mark_eV": -1.8}, "Sn 5s": {"electrons_per_atom": 1.6, "centre_eV": -7.19, "lower_mark_eV": -8.7, "upper_mark_eV": -2.9}, "Sn 5p": {"electrons_per_atom": 3.4, "centre_eV": -2.04, "lower_mark_eV": -4.6, "upper_mark_eV": -0.4}}, "states_at_the_fermi_level_per_eV_per_atom": 0.45, "mean_states_per_eV_per_atom_in_ranges_from_the_fermi_level": {"−1.5 to 0 eV": 0.63, "−0.3 to 0 eV": 0.59, "0 to 0.3 eV": 0.46, "0 to 1.5 eV": 0.42}, "shares_at_the_fermi_level_percent": {"Sn 5p": 44, "Sr 4d": 32, "Pt 5d": 13, "Sn 5s": 3, "the rest": 8}, "states_at_the_fermi_level_per_eV_per_atom_of_its_element": {"Sr 4d": 0.35, "Pt 5d": 0.3, "Sn 5s": 0.029, "Sn 5p": 0.5}}, "ground_state": {"method": "r²SCAN", "program": "our DFT code", "energy_above_hull_meV_per_atom": 20, "magnetic_order": "none"}, "notes_on_the_results": {"notes": ["Within 1.5 eV of the Fermi level the density of states, per eV and atom and averaged over about 0.1 eV, is highest (0.76) at +1.45 eV. Within 1.5 eV of the Fermi level it is lowest (0.23) at +0.85 eV."]}, "run_times": {"this_property": ["Our DFT code, r²SCAN single point with density of states, 2 runs (10 atoms, 8×8×8 k-mesh, 15×15×15 k-mesh for the density of states): 2.0 to 2.1 min each on 16 vCPUs (AMD EPYC).", "Of these, the runs added for the analysis of the shells (methods run: r²SCAN) used 32 vCPU-minutes.", "Of these, the runs added for the analysis of the Fermi level (methods run: r²SCAN) used 33 vCPU-minutes.", "A calculation may also rest on runs that weren't added for it."]}}